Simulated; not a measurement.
{"formula": "BaIr4Sn6", "space_group": "I-42m", "property": "Bader charges", "method": {"name": "r²SCAN, with Bader's analysis of the density", "program": "our DFT code", "known_error": "In our tests on over 100 crystals, our DFT code's and VASP's mean charges of an element differed by 0.01 e in the median, and by about 0.3 e at most, in perchlorates, where our DFT code's match a calculation with all the electrons."}, "notes": ["A Bader charge is not an oxidation state: in a salt it's usually smaller, and in an alloy it also counts how the atoms share the space.", "Our own script averages the atoms' charges, and gives any maximum of the density on a bond between two like atoms of a non-metal or metalloid to those atoms.", "Electrons between the atoms, as in an electride, count as an atom's unless the density has a maximum there.", "The values leave out spin–orbit coupling."], "structure": {"cell": {"a": 7.116, "c": 9.68}, "sites": [["Ba", "2a", 0, 0, 0], ["Ir", "8i", 0.1756, 0.1756, 0.4165], ["Sn", "4c", 0, 0.5, 0], ["Sn", "8i", 0.1729, 0.1729, 0.6976]], "relaxed_in": "r²SCAN", "starting_structure": "a calculated one from the Open Quantum Materials Database"}, "values": {"mean_charges_e": {"Ba": 1.22, "Ir": -1.11, "Sn": 0.54}, "mean_basin_volumes_Å3": {"Ba": 23.8, "Ir": 22.9, "Sn": 21.6}}, "ground_state": {"method": "r²SCAN", "program": "our DFT code", "energy_above_hull_meV_per_atom": 0, "magnetic_order": "none"}, "run_times": {"this_property": ["Our DFT code, r²SCAN single point with Bader charges (11 atoms, 7×7×7 k-mesh): 43 s on 4 vCPUs (AMD EPYC)."]}}